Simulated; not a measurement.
{"formula": "YGe2", "space_group": "Cmmm", "property": "Seebeck coefficient against doping and temperature", "of": {"carriers": "holes"}, "method": {"name": "Boltzmann equation at a constant relaxation time, on r²SCAN's bands with spin–orbit coupling", "program": "The DFT code and BoltzTraP2 26.3.1", "known_error": "In our tests on six undoped semimetals at 300 K, it had the wrong sign in four, and missed the measured coefficients by 9 to 177 μV/K. In later tests with the DFT code on ScAs and WSi₂, whose bands overlap by over 1 eV, it had the right signs, and missed their small coefficients by up to 7 μV/K. Our only test on a doped crystal whose bands overlap by over 0.1 eV in r²SCAN was Cu₃SbSe₄, which is really a semiconductor, and there it missed measured coefficients by up to 340 μV/K."}, "notes": ["Each mass is that of one parabolic band with as many holes and the same conductivity or Seebeck coefficient. Those are of the holes alone, and count the undoped crystal's own among them.", "The values without an axis are for grains of all orientations side by side.", "While one sign of carrier conducts, the coefficient depends on how the relaxation time changes with energy, and not on its length. The second set of values has scattering in proportion to the density of states, which in doped crystals missed measurements by more, nearly always falling short, and sometimes had the wrong sign. Among undoped semimetals it had the measured sign in CoSi, NbP, NbAs, TaAs and ScAs, but on r²SCAN's bands not in Fe₂VAl.", "Doping only moves the Fermi level in the static crystal's bands, which is crude at 10²¹ per cm³. Phonon drag and polarons are left out, and whether the crystal can be so doped or so heated isn't calculated."], "caution": "Some of these results are doubtful; see the notes after them.", "values": {"seebeck_coefficient_microvolt_per_K": null}, "structure": {"cell": {"a": 4.058, "b": 31.91, "c": 3.956}, "sites": [["Y", "4i", 0, 0.4298, 0], ["Y", "4j", 0, 0.3125, 0.5], ["Ge", "2a", 0, 0, 0], ["Ge", "2c", 0.5, 0, 0.5], ["Ge", "4i", 0, 0.1479, 0], ["Ge", "4i", 0, 0.2271, 0], ["Ge", "4j", 0, 0.0995, 0.5]], "relaxed_in": "r²SCAN", "starting_structure": "a calculated one from the Materials Cloud three-dimensional crystals database, as copied in the data set Massive Atomic Diversity"}, "ground_state": {"method": "r²SCAN", "program": "dft", "energy_above_hull_meV_per_atom": 75, "magnetic_order": "none"}, "notes_on_the_results": {"notes": ["The interpolation misses further points by about 17 meV, which is more than our check allows. So the figures are only a guide, and aren't counted as this crystal's values.", "The undoped crystal's own electrons and holes change the coefficient by 10 μV/K or more up to 10²¹ per cm³ at 300 K, up to 10²¹ at 600 K and up to 10²¹ at 900 K, and the second set's often at heavier doping and lower temperature too. Those values hang on the overlap, and on giving electrons and holes the same relaxation time. r²SCAN can close a real gap.", "The bands have an overlap of 1.88 eV, against an overlap of 1.88 eV without spin–orbit coupling. A narrow gap or an overlap can change much with the method, and these results with it.", "Within 0.3 eV of their top, the valence bands have maxima at a point near k = (0.37, 1, 0.06) (4 valleys), at a point near k = (0.17, 0, 0) (2 valleys, 0.02 eV lower) and at a point near k = (0.1, 0, 0.09) (4 valleys, 0.04 eV lower). Here k is in the reciprocal axes of the conventional cell. Valleys with a barrier of under 15 meV between them count as one.", "BoltzTraP2 interpolated the bands from 766 k-points that symmetry leaves distinct, and misses further points in and around the overlap by about 17 meV.", "If the real crystal has a gap, even HSE06 may leave it too narrow or closed, since the structure was relaxed without one, which can move the bonds that set it.", "The undoped values hang on the overlap, and the coefficient above all on the assumption that electrons and holes have the same relaxation time.", "The highest power factor is sought among the dopings of 10¹⁷ to 10²¹ per cm³ that give the coefficient the carriers' own sign, and leave the Fermi level within 0.5 eV of the overlap. At 900 K it is still rising at one of those limits. At 300, 600 and 900 K its coefficient is under 100 μV/K in size, so the carriers' own conduction of heat would leave a poor thermoelectric.", "The remaining notes are on the crystal's structure and ground state.", "Another structure of this formula, one built by analogy with a form of TmGe₂, in space group Cmcm, lies 42 meV per atom below the crystal."]}, "run_times": {"this_property": ["r²SCAN+SOC single point with band energies, 6 runs (12 atoms, 216 k-points): from 36 s (bands at 39 k-points) to 91 s (bands at 225 k-points) on 16 vCPUs (AMD EPYC), summing to 6.2 min.", "BoltzTraP2, band interpolation and Boltzmann transport (12 atoms, 17 bands, 766 irreducible k-points): 27 s on 4 vCPUs (AMD EPYC).", "BoltzTraP2, band interpolation and search for valleys (12 atoms, 17 bands, 766 irreducible k-points): 19 s on 4 vCPUs (AMD EPYC).", "Together these used 1.7 vCPU-hours."]}}